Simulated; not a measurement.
{"formula": "La3FeGa5", "space_group": "P-62m", "property": "magnetic ground state among collinear orders", "method": {"name": "r²SCAN", "program": "dft", "known_error": "On metals of V to Ni other than oxides and halides in our tests, it told rightly whether a magnet has a net moment or is an antiferromagnet in 82 of 96, made strong magnets' net moments 14% too large on average, and gave moments to 13 of 22 that have no magnetic order. Its competing phases and elements may have used any of our builds. Put on one zero, their energies agreed within 0.13 meV per atom in nine of ten, but about one magnetic run in fifty ended in another state."}, "notes": ["The moments are spins alone, and a site's is that within a sphere whose radius is about 0.4 of its atom's shortest bond.", "r²SCAN puts the magnetic metals Cr, Fe and Co too low in energy beside many of their compounds, so one that has been made can seem unstable, most of all where that element is among its competing phases.", "Plain r²SCAN's moments in the antiferromagnetic metals that we tested were about right where the measured ones are large, but 1 to 2 μB too high where those are about 2 μB or less. Plain r²SCAN also gives moments, small or large, to many metals that have no magnetic order."], "caution": "Some of these results are doubtful; see the notes after them.", "values": {"magnetic_order": "antiferromagnetic", "kind_of_order_is_decided_in_this_method": true, "net_moment_μB_per_formula_unit": 0.0, "site_moments_μB": {"La": [0.04, -0.04, 0.0], "Fe": [2.75, -2.75]}, "list_of_orders_from_another_structure_or_filling": [{"order": "the ground state's order (spins opposed in all of the Fe–Fe pairs at 4.40 Å and 2/3 at 7.30 Å)", "energy_meV_per_magnetic_atom": -147}, {"order": "spins opposed in none of the Fe–Fe pairs at 4.40 Å and 2/3 at 7.30 Å", "energy_meV_per_magnetic_atom": -123}, {"order": "spins opposed in all of the Fe–Fe pairs at 4.40 Å and none at 7.30 Å", "energy_meV_per_magnetic_atom": -62}, {"order": "parallel spins", "energy_meV_per_magnetic_atom": 0}]}, "structure": {"cell": {"a": 7.293, "c": 4.397}, "sites": [["La", "3f", 0.4069, 0, 0], ["Fe", "1a", 0, 0, 0], ["Ga", "2d", "1/3", "2/3", 0.5], ["Ga", "3g", 0.768, 0, 0.5]], "relaxed_in": "r²SCAN", "starting_structure": "a guess, made by putting other elements into a known structure and scaling its cell"}, "ground_state": {"method": "r²SCAN", "program": "dft", "energy_above_hull_meV_per_atom": 183}, "notes_on_the_results": {"notes": ["By their coarse meshes of k-points, the list's energies can be several meV off.", "Spins are opposed in all of the Fe–Fe pairs at 4.40 Å. The spins form alternating (101) layers, 3.6 Å apart.", "This is the lowest state found from five collinear starts. The list's distances and energies, per Fe, are from rougher runs with fewer k-points, on the structure to which parallel spins first relaxed. With the two compared states relaxed and with the full k-points, this state lies 44 meV per Fe below parallel spins. The list leaves out the state without moments, which lies at +718.", "Parallel spins gain 103 meV per Fe by a distortion that changes the crystal's symmetry, to which an opposed order led, and the comparison allows for that.", "In its magnetic order, a distortion strains the crystal by up to 0.3% and shifts atoms by up to 0.05 Å, which is averaged out in the structure that is given.", "The list is from before parallel spins gained 103 meV per Fe, so its differences hold much of that gain, and aren't couplings of the spins."]}}